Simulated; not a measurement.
{"formula": "MgNiGa4O8", "space_group": "R3m", "property": "altermagnetism and spin splitting", "method": {"name": "r²SCAN+U (U = 2.4 eV on Ni)", "program": "dft", "known_error": "Its classing of a given order agreed with a second analysis for all 137 antiferromagnets in our tests, so it is as sure as the calculated order and structure."}, "notes": ["These values belong to the calculated collinear order, which may well not be the real one, and another order would have others.", "In the calculated order, spins are opposed in half of the Ni–Ni pairs at 5.87 Å and in all at 8.31 Å. The real crystal's pattern can be another.", "The remaining notes are on the crystal's structure and ground state.", "In our tests on oxides of divalent Mn or Ni, the gap in r²SCAN with a U was mostly too narrow, by up to 1.8 eV.", "r²SCAN+U can choose the wrong magnetic order, or give one to a crystal that really has none."], "structure": {"cell": {"a": 5.879, "c": 14.365}, "sites": [["Mg", "3a", 0, 0, 0], ["Ni", "3a", 0, 0, 0.3761], ["Ga", "3a", 0, 0, 0.7567], ["Ga", "9b", 0.1628, 0.8372, 0.2121], ["O", "3a", 0, 0, 0.136], ["O", "3a", 0, 0, 0.6229], ["O", "9b", 0.1585, 0.8415, 0.4672], ["O", "9b", 0.1788, 0.8212, 0.9533]], "relaxed_in": "r²SCAN+U (U = 2.4 eV on Ni)", "starting_structure": "a calculated one from the Alexandria database"}, "values": {"is_altermagnet": false, "largest_spin_moment_within_a_sphere_μB": 1.68}, "ground_state": {"method": "r²SCAN+U", "program": "dft", "energy_above_hull_meV_per_atom": 30, "magnetic_order": "antiferromagnetic"}, "notes_on_the_results": {"notes": ["It isn't an altermagnet, since a translation takes one spin's atoms to the other's, which makes the two spins' bands the same at every k-point. None of the orders that were searched is one."]}}